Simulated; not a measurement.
{"property": "formation energy and charge levels of a defect in a 2D semiconductor or insulator", "host": "monolayer WSe₂ (2H) under 4% biaxial tension", "formula": "WSe2", "defect": "Nb on a site of W", "symbol": "Nb_W", "series": ["Atoms on a site of W, in monolayer WSe₂ under 4% biaxial tension, with what is put in changing", "Nb_W in monolayer WSe₂, with the biaxial strain changing"], "method": "Plane-wave PAW DFT in our DFT code, on a free-standing monolayer that repeats only in its plane, with no symmetry and no vibrations. r²SCAN+rVV10 made 54 rough relaxations in a cell of 48 sites at one k-point, from different sites, remade bonds, random moves and net spins, and from the lowest neutral shapes among 120 relaxations in the learned potential PET-MAD and in another. r²SCAN+rVV10 relaxed the lowest few at each charge in the main cell of 108 sites at Γ, and HSE06, which has no dispersion here, relaxed the lowest few of those, and each charge's shape at the next. r²SCAN+rVV10 also tried HSE06's lowest. rev-vdW-DF2 relaxed only r²SCAN+rVV10's lowest, or failing that HSE06's. Each of these three functionals has its own lattice, which is strained and held. Forces were brought under 0.025 eV/Å. The charges from −2 to +2 were tried. The screened hybrid is a single point on HSE06's structure. It is r²SCAN with a share of exact exchange that follows the sheet's calculated screening, from 6% at short range to 100% at long range. Spin–orbit coupling is only in the values that name it, which are single points with any moment along the normal. Each listed charge's lowest state in the main cell was tested by our DFT code's search for lower electronic states. A charged cell is corrected to a lone defect by our own form of the dielectric-slab correction (after Komsa and others, Phys. Rev. X 4, 031044), with r²SCAN+rVV10's static polarisabilities and the far atoms' potentials.", "lab_check_and_known_error": "This kind missed its lab check for levels, sites and ionisation energies, and passed it for the type of doping. The levels were measured by tunnelling in Mo and W dichalcogenides on substrates, while these sheets are free, and are themselves uncertain by 0.1 to 0.35 eV. With spin–orbit shifts added, HSE06's one-electron levels missed 21 measured depths by 0.30 eV on average (14% of the gap, against a mark of 10%), mostly by being shallower, and ordered 87% of clearly different pairs rightly. Its charge transition levels missed 12 by 0.29 eV (15%), the screened hybrid's by 0.27 (14%), and both ordered only 55% rightly. HSE06 had the measured type of doping in 24 of 26 cases, and the site, shape or spin in 10 of 14, some of them measured on thicker crystals, and two hosts' ionisation energies missed by 3% on average. Before doubtful measurements were set aside those were 25 of 29, 10 of 15 and, for three hosts, 6%. No formation energy was checked against a measurement. In r²SCAN+rVV10, and mostly in Mo and W dichalcogenides, a cell about twice as large moved formation energies and levels by 0.02 eV on average (under 1% of the mean energy or gap), though a shallow carrier's can move by 0.2. In that functional VASP repeated 49 formation energies to 0.02 eV on average (0.7% of their mean size), and 99 levels to under 0.01 eV (0.3% of the gap). In 59 cases from across this kind, a search with three times the starts found an HSE06 state that was over 0.1 eV lower (4% of a typical gap) at 10 of 195 charges, by up to 0.85 eV, though at none in a Mo or W dichalcogenide.", "definitions": "A defect counts as named while its guests stay near their sites and no other atom leaves its own by most of a bond. Other defects of the same atoms, such as swaps, weren't searched in full. Charge transition levels are thermodynamic, between the lowest shapes and spins found at each charge, and include the weakly screened energy of charging a sheet in vacuum. Of the band gaps, only the screened hybrid's and G₀W₀'s have that energy too, so a level just beyond another method's edge (a negative depth) can be inside a free sheet's gap. The screened hybrid's depths can be a few tenths of an eV too large, as its gap is mostly wider than G₀W₀'s and lacks spin–orbit coupling. A substrate or a dielectric would narrow the gap, and make donors and acceptors shallower. A carrier spreads over the cell if its mean weight on the outer half of the atoms is over 60% of that on all. A charge that is only such a carrier isn't counted, and a method that doesn't hold a charge has no value for its levels. A defect that is positive at mid-gap acts as a donor, and one that is negative as an acceptor, while a neutral one may still be a deep trap. There two charges are given where a level lies within 0.1 eV, and a neutral defect's spread carrier counts as given up. The screening length is 2π times the in-plane polarisability. One-electron levels are Kohn–Sham eigenvalues above that method's valence band, aligned by the far atoms with no charge correction. They're among the ten bands on either side of the last filled one, less those that spread over the cell. Without spin or spin–orbit coupling each holds two electrons. HSE06's solid reservoirs have r²SCAN+rVV10's cells, which are scaled to its own minimum unless they hold layers, chains or molecules. In a limit that is rich in one of the host's elements, the monolayer sets the other's, and no further compound is considered. A method in which the monolayer is unstable against its elements has no such limits. Heights count from the bent sheet, and nearest atoms are in Å from the defect's middle, with z along the normal. Moments are Hirshfeld's. A small v is a vacancy.", "notes": ["Nb_W(+1) is counted, in r²SCAN+rVV10 and the runs that start from it, with a net spin of 0 μB.", "Nb_W(+1) has another spin within 0.05 eV in HSE06, so its spin is undecided.", "At the charge +2, HSE06 didn't hold a further hole at the defect.", "At the charge -2, r²SCAN+rVV10 didn't hold a further electron at the defect.", "In the screened hybrid the charge +1 is stable over less than 0.15 eV, which is within the method's error."], "host_values": {"lattice_constants_Å": {"HSE06": [3.419], "r²SCAN+rVV10": [3.431], "rev-vdW-DF2": [3.437]}, "bonds_in_HSE06_Å": {"W–Se": [2.55]}, "band_gap_eV": {"HSE06": 1.49, "screened hybrid": 1.95, "r²SCAN+rVV10": 1.12, "rev-vdW-DF2": 1.09, "r²SCAN+rVV10 with spin–orbit coupling": 0.96}, "valence_band_from_the_vacuum_eV": {"HSE06": -5.59, "screened hybrid": -5.85, "r²SCAN+rVV10": -5.4, "rev-vdW-DF2": -5.42, "r²SCAN+rVV10 with spin–orbit coupling": -5.26}, "static_screening_length_in_r²SCAN+rVV10_Å": 47.7, "formation_energy_eV_per_formula_unit": {"HSE06": -1.8, "r²SCAN+rVV10": -1.48, "rev-vdW-DF2": -1.35}}, "formation_energy_when_neutral_eV": {"from bcc Nb and bcc W": {"HSE06": -1.26, "r²SCAN+rVV10": -1.37, "rev-vdW-DF2": -1.11}, "on the two limits": "They are lower bounds, since a guest's own compounds with the host's elements may form first, which can raise them by several eV.", "W-rich, with Nb from bcc Nb": {"HSE06": -1.26, "r²SCAN+rVV10": -1.37, "rev-vdW-DF2": -1.11}, "Se-rich, with Nb from bcc Nb": {"HSE06": -3.06, "r²SCAN+rVV10": -2.85, "rev-vdW-DF2": -2.46}}, "charge_with_the_Fermi_level_at_mid_gap": {"HSE06": "-1", "screened hybrid": "-1", "r²SCAN+rVV10": "-1", "rev-vdW-DF2": "-1"}, "charges_stable_within_the_gap": {"HSE06": [0, -1], "screened hybrid": [1, 0, -1]}, "charge_transition_levels": [{"transition": "(+1/0)", "caution": "Some of these results are doubtful; see the notes after them.", "from_the_vacuum_eV": {"HSE06": -5.83, "screened hybrid": -5.82, "r²SCAN+rVV10": -5.67, "rev-vdW-DF2": -5.68}, "above_the_valence_band_eV": {"HSE06": -0.24, "screened hybrid": 0.03, "r²SCAN+rVV10": -0.26, "rev-vdW-DF2": -0.26}, "below_the_conduction_band_eV": {"HSE06": 1.72, "screened hybrid": 1.93, "r²SCAN+rVV10": 1.38, "rev-vdW-DF2": 1.35}, "notes_on_the_results": {"caution": ["At the charge +1, r²SCAN+rVV10 has another shape or spin than HSE06, and rev-vdW-DF2 starts from that."]}}, {"transition": "(0/-1)", "caution": "Some of these results are doubtful; see the notes after them.", "from_the_vacuum_eV": {"HSE06": -5.04, "screened hybrid": -5.02, "r²SCAN+rVV10": -4.95, "rev-vdW-DF2": -4.98, "r²SCAN+rVV10 with spin–orbit coupling": -4.89}, "above_the_valence_band_eV": {"HSE06": 0.56, "screened hybrid": 0.83, "r²SCAN+rVV10": 0.46, "rev-vdW-DF2": 0.44, "r²SCAN+rVV10 with spin–orbit coupling": 0.37}, "below_the_conduction_band_eV": {"HSE06": 0.93, "screened hybrid": 1.13, "r²SCAN+rVV10": 0.66, "rev-vdW-DF2": 0.65, "r²SCAN+rVV10 with spin–orbit coupling": 0.59}, "notes_on_the_results": {"caution": ["In r²SCAN+rVV10 with spin–orbit coupling a carrier spreads over the cell, unlike in HSE06."]}}], "agreement_of_the_methods": "HSE06, r²SCAN+rVV10 and rev-vdW-DF2 agree on the sign of the formation energy from the elements, and span 0.26 eV, or 19% of the largest. HSE06, screened hybrid, r²SCAN+rVV10 and rev-vdW-DF2 agree on its charge at mid-gap. From the vacuum, the 4 functionals' (+1/0) levels span 0.16 eV, or 11% of HSE06's gap. From the vacuum, the 4 functionals' (0/-1) levels span 0.09 eV, or 6% of HSE06's gap.", "states": [{"charge": 1, "method": "HSE06", "net_spin_μB": 2, "structure": "One Nb lies on a site of W, with 6 Se at 2.60 (×4) and 2.62 (×2) Å and 6 W at 3.41 (×2), 3.47 (×2) and 3.50 (×2) Å.", "largest_moments_μB": ["Nb 0.34", "W 0.21", "W 0.20", "W 0.20", "W 0.20"], "Bader_charges_e": ["Nb +1.55"], "one_electron_levels_in_the_gap_eV": {"HSE06": ["0.17: down, empty, 66% on W, 26% on Se, 7% on Nb", "0.39: down, empty, 51% on W, 34% on Se, 15% on Nb"]}, "charge_correction_eV": 0.65, "nearest_atoms": ["Nb 0.00 0.00 0.00", "Se -1.79 -1.03 1.61", "Se -1.79 -1.03 -1.61", "Se -0.03 2.03 1.62", "Se -0.03 2.03 -1.63", "Se 1.74 -1.04 1.62", "Se 1.74 -1.04 -1.62", "W 1.69 2.96 0.00", "W 3.41 -0.02 0.00", "W -1.74 3.01 0.00", "W 1.74 -3.01 0.00", "W -3.50 -0.04 0.00", "W -1.79 -3.01 0.00"], "next_states_found": [{"higher_by_eV": {"HSE06": 0.02}, "net_spin_μB": 0, "structure": "One Nb lies on a site of W, with 6 Se at 2.60 Å and 6 W at 3.45 Å."}]}, {"charge": 0, "method": "HSE06", "net_spin_μB": 1, "structure": "One Nb lies on a site of W, with 6 Se at 2.60 Å and 6 W at 3.45 Å.", "largest_moments_μB": ["Nb 0.22", "W 0.11", "W 0.11", "W 0.09", "W 0.09", "W 0.08", "W 0.08"], "Bader_charges_e": ["Nb +1.54"], "one_electron_levels_in_the_gap_eV": {"HSE06": ["0.37: down, empty, 51% on W, 35% on Se, 14% on Nb"], "r²SCAN+rVV10 with spin–orbit coupling": ["0.04 (×2): filled"]}, "nearest_atoms": ["Nb 0.00 0.00 0.00", "Se 1.76 -1.02 1.62", "Se 1.76 -1.02 -1.62", "Se -1.77 -1.02 -1.62", "Se -0.01 2.04 -1.62", "Se -0.01 2.04 1.62", "Se -1.77 -1.02 1.62", "W 3.45 -0.01 0.00", "W 1.73 -2.98 0.00", "W 1.71 3.00 0.00", "W -1.74 -2.98 0.00", "W -3.46 -0.01 0.00", "W -1.72 3.00 0.00"]}, {"charge": -1, "method": "HSE06", "net_spin_μB": 0, "structure": "One Nb lies on a site of W, with 6 Se at 2.60 Å and 6 W at 3.44 Å.", "Bader_charges_e": ["Nb +1.52"], "one_electron_levels_in_the_gap_eV": {"HSE06": ["0.12: filled, 55% on W, 35% on Se, 10% on Nb"], "r²SCAN+rVV10 with spin–orbit coupling": ["0.02 (×2): filled"]}, "charge_correction_eV": 0.7, "nearest_atoms": ["Nb 0.00 0.00 0.00", "Se 0.00 2.02 -1.63", "Se 1.75 -1.01 -1.63", "Se -1.75 -1.01 1.63", "Se -1.75 -1.01 -1.63", "Se 0.00 2.02 1.64", "Se 1.75 -1.01 1.64", "W 1.71 2.98 0.00", "W -1.71 2.98 0.00", "W 1.72 -2.97 0.00", "W 3.44 -0.01 0.00", "W -3.44 -0.01 0.00", "W -1.72 -2.97 0.00"]}], "run_times": ["r²SCAN+rVV10 single point in our DFT code (48 atoms): 34 s on 4 vCPUs (Intel Xeon).", "r²SCAN+rVV10 rough relaxations of the search, up to eight in turn, in our DFT code, 14 runs (48 atoms): 52 to 2,827 s each on 4 vCPUs (AMD EPYC, Intel Xeon).", "relaxations with a learned potential, and not DFT (48 atoms): 8 s on one shared H100.", "relaxations with the learned potential PET-MAD, and not DFT (48 atoms): 56 s on 16 vCPUs (Intel Xeon).", "r²SCAN+rVV10 single point in our DFT code, 5 runs (108 atoms): 64 to 136 s each on 16 vCPUs (Intel Xeon, Intel Xeon 6975P-C).", "r²SCAN+rVV10 relaxation in our DFT code, 6 runs (108 atoms): 78 to 726 s each on 16 vCPUs (Intel Xeon, Intel Xeon 6975P-C).", "HSE06 single point in our DFT code (108 atoms): 291 s on 16 vCPUs (AMD EPYC 9755).", "HSE06 relaxation in our DFT code, 4 runs (108 atoms): 179 to 2,581 s each on 16 vCPUs (AMD EPYC, Intel Xeon).", "HSE06 relaxation in our DFT code, 2 runs (108 atoms): 28 to 45 s each on one H100.", "HSE06 search for a lower electronic state in our DFT code, 4 runs (108 atoms): 46 to 160 s each on one H100.", "r²SCAN+rVV10 search for a lower electronic state in our DFT code, 3 runs (108 atoms): 261 to 1,805 s each on 16 vCPUs (Intel Xeon).", "screened hybrid single point in our DFT code (108 atoms): 25 s on one H100.", "screened hybrid single point with a search for a lower electronic state in our DFT code, 3 runs (108 atoms): 60 to 151 s each on one H100.", "rev-vdW-DF2 single point in our DFT code (108 atoms): 64 s on 16 vCPUs (Intel Xeon).", "rev-vdW-DF2 relaxation with a search for a lower electronic state in our DFT code, 3 runs (108 atoms): 101 to 206 s each on 16 vCPUs (AMD EPYC, Intel Xeon).", "r²SCAN+rVV10 spin–orbit single point in our DFT code (108 atoms): 15 s on one H100.", "r²SCAN+rVV10 spin–orbit single point with a search for a lower electronic state in our DFT code, 3 runs (108 atoms): 22 to 40 s each on one H100."]}